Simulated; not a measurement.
{"formula": "ErNiP", "space_group": "P6_3/mmc", "property": "phonon-limited electrical resistivity", "method": {"name": "Harmonic phonons and their coupling to the electrons by linear response in r²SCAN, without spin–orbit coupling, and then the Boltzmann equation, whose result our own script scales to the converged plasma energy", "program": "our DFT code", "known_error": "In our tests it gave 0.35 to 1.6 times the measured resistivities of 37 compounds, and typically 0.85 times, but no crystal in those tests has 4f moments."}, "notes": ["The mesh of phonons stands for a supercell 12 Å wide. The electrons' smearing of 0.4 eV, with which the phonons were calculated, can hide a weak charge-density wave. For the sums over the Fermi surface, the phonons and their coupling were interpolated onto a much denser mesh.", "The resistivity that is given without an axis is the inverse of the conductivity's mean over directions, the mean free path is a mean too, and the plasma energy a root mean square.", "The wire is a square one along the best of three directions at right angles, whose walls scatter every electron diffusely. Wires in other directions may differ: in our two tests on cubic metals, they gave up to 7% more in NiAl, and about twice as much in ReO₃.", "The 4f moments of Er, which would scatter the carriers too, are left out.", "In our tests on 20 superconductors, λ in r²SCAN was typically 1.5 times the value inferred from experiment.", "The remaining notes are on the crystal's structure and ground state.", "Er is calculated as trivalent, with its 4f electrons held in the core, so their moment and levels are left out. Its PAW file is pslibrary's, regenerated with an added f projector that was set by agreement with VASP."], "caution": "Some of these results are doubtful; see the notes after them.", "values": {"resistivity_300K_microohm_cm": 28, "resistivity_by_axis_300K_microohm_cm": {"a": 25, "c": 36}, "resistivity_rise_300K_percent_per_K": 0.38, "resistivity_77K_microohm_cm": 4.0, "resistivity_of_8nm_wire_along_best_of_three_axes_300K_microohm_cm": 42, "current_weighted_mean_free_path_300K_nm": 6.6, "drude_lifetime_300K_fs": 13, "electronic_thermal_conductivity_by_wiedemann_franz_300K_W_per_m_K": 26, "plasma_energy_eV": 3.7, "plasma_energy_by_axis_eV": {"a": 3.9, "c": 3.3}, "root_mean_square_fermi_speed_1e6_m_per_s": 0.44, "states_of_both_spins_at_fermi_level_per_eV_per_atom": 0.44, "electron_phonon_coupling_lambda": 0.33, "transport_electron_phonon_coupling": 0.35, "phonon_energy_below_which_half_of_the_transport_coupling_lies_meV": 18, "phonon_energy_below_which_half_of_the_resistivity_at_77K_lies_meV": 13}, "structure": {"cell": {"a": 3.854, "c": 15.211}, "sites": [["Er", "2a", 0, 0, 0], ["Er", "2b", 0, 0, 0.25], ["Ni", "4f", "1/3", "2/3", 0.1295], ["P", "4f", "1/3", "2/3", 0.6224]], "relaxed_in": "r²SCAN", "starting_structure": "a calculated one from the Materials Project"}, "ground_state": {"method": "r²SCAN", "program": "our DFT code", "energy_above_hull_meV_per_atom": 0, "magnetic_order_without_4f_moments": "none"}, "notes_on_the_results": {"notes": ["In μΩ cm, the resistivity is 1207 times the transport coupling, λ_tr, over the square of the plasma energy in eV, times 0.94 for how fully 300 K excites the phonons, and times 0.96 for the rest: the current favours the states that scatter least, and the bands change within kT of the Fermi level. The rise with temperature and the value at 77 K are by Ziman's formula, which at 77 K lay 10 to 80% above the full Boltzmann equation in our tests.", "The mean free path isn't scaled to the converged plasma energy, and its convergence with the mesh for the Fermi surface wasn't checked. With an eighth of the points on the mesh for the Fermi surface, the resistivity comes out within 1%, and the wire's differs by under 1%. The full mesh's density of states is within 3% of the converged one. The phonons' own mesh wasn't refined. The phonons were calculated directly at none of the wavevectors that would double the primitive cell, so an instability there could be missed."]}, "run_times": {"this_property": ["Our DFT code, r²SCAN single point, 2 runs (12 atoms): 11 s (72 k-points) and 34 s (676 k-points) on 4 vCPUs (Intel Xeon).", "Our DFT code, r²SCAN relaxation (12 atoms, 300 k-points, 2 steps): 8 s on 16 vCPUs (AMD EPYC).", "Our DFT code, r²SCAN DFPT electron–phonon coupling with its ground state, Boltzmann resistivity and Eliashberg equations (12 atoms, 243 k-points, 9-point q-mesh, 4,608-point fine k- and q-mesh): 37 min on 60 vCPUs (Intel Xeon).", "Together these used 37 vCPU-hours."]}}